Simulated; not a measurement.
{"formula": "Ti4NiInN2", "space_group": "P-6m2", "property": "relaxed structure and formation energy", "method": {"name": "r²SCAN", "program": "dft", "known_error": "On magnetic metals in our tests, it missed measured formation enthalpies by 0.08 eV per atom and volumes by 2% on average. Its competing phases and elements may have used any of our builds. Put on one zero, their energies agreed within 0.13 meV per atom in nine of ten, but about one magnetic run in fifty ended in another state."}, "notes": ["A learned potential took the relaxation's first steps, and DFT finished it. No distortion of lower symmetry was looked for, except any that an order of spins or orbitals brings, so the crystal may be unstable against one.", "The hull is built from a list of measured and predicted phases of these elements, in the same method. Most of those were relaxed by a learned potential and then loosely by DFT, which in a few left the potential's cell as it was.", "In our tests the cohesive energies of 22 transition metals missed by 0.4 eV per atom on average, and a compound carries its elements' errors in proportion.", "The states at the Fermi level are averaged over about 0.1 eV.", "A label such as Ti1 counts that element's sites, in the structure's order.", "Our list of phases has no other structure of this formula, so none was compared."], "caution": "Some of these results are doubtful; see the notes after them.", "values": {"formation_energy_eV_per_atom": -1.12, "energy_above_hull_meV_per_atom": 98, "cohesive_energy_eV_per_atom": 5.54, "band_gap_eV": 0.0, "states_at_fermi_level_per_eV_per_atom": 0.62, "unenhanced_sommerfeld_coefficient_mJ_per_K2_per_mol_of_atoms": 1.45, "density_g_per_cm3": 6.26, "volume_Å3_per_atom": 13.03, "magnetic_order": "ferromagnetic", "kind_of_order_is_decided_in_this_method": false, "net_moment_μB_per_formula_unit": 0.06, "dimensions_of_bonding": 3, "is_polar": false, "nearest_neighbours_Å": {"Ti–N": 2.07, "Ti–Ni": 2.6, "Ti–In": 2.97}, "neighbours": {"Ti1": "3 N at 2.07 Å, 9 Ti (3 at 2.90 and 6 at 3.01 Å) and 3 In at 2.97 Å", "Ti2": "3 N at 2.10 Å, 3 Ni at 2.60 Å and 9 Ti (3 at 2.90 and 6 at 3.01 Å)", "Ni": "6 Ti at 2.60 Å and 6 Ni at 3.01 Å [distorted anticuboctahedron]", "In": "6 Ti at 2.97 Å and 6 In at 3.01 Å [anticuboctahedron]", "N": "6 Ti (3 at 2.07 and 3 at 2.10 Å) [NTi₆ octahedron]"}, "lowest_mixture_of_other_formulas": [{"formula": "Ti2InN", "space_group": "P6_3/mmc", "share_of_atoms": 0.5, "formation_energy_eV_per_atom": -1.21, "structure_is_from": "the Materials Project"}, {"formula": "Ti6N5", "space_group": "C2/m", "share_of_atoms": 0.215, "formation_energy_eV_per_atom": -1.854, "structure_is_from": "Alexandria"}, {"formula": "Ti4Ni2N", "space_group": "Fd-3m", "share_of_atoms": 0.191, "formation_energy_eV_per_atom": -0.895, "structure_is_by_analogy": true}, {"formula": "TiNi3", "space_group": "P6_3/mmc", "share_of_atoms": 0.094, "formation_energy_eV_per_atom": -0.465, "structure_is_from": "the Materials Project"}], "energy_above_that_mixture_meV_per_atom": 98}, "structure": {"cell": {"a": 3.007, "c": 13.317}, "sites": [["Ti", "2g", 0, 0, 0.3192], ["Ti", "2h", "1/3", "2/3", 0.1452], ["Ni", "1a", 0, 0, 0], ["In", "1d", "1/3", "2/3", 0.5], ["N", "2i", "2/3", "1/3", 0.2339]], "relaxed_in": "r²SCAN", "before_relaxation": {"source": "a calculated one from the Open Quantum Materials Database", "space_group": "P-6m2", "cell": {"a": 3.018, "c": 13.323}, "sites": [["Ti", "2g", 0, 0, 0.32], ["Ti", "2h", "1/3", "2/3", 0.1452], ["Ni", "1a", 0, 0, 0], ["In", "1d", "1/3", "2/3", 0.5], ["N", "2i", "2/3", "1/3", 0.2343]]}}, "notes_on_the_results": {"notes": ["Through its 3 N, each Ti shares edges with 3 Ti, and corners with 9 Ti (Ti–N–Ti 91 to 179°). That count leaves out Ni and In.", "The formation energy is relative to ω-Ti (lower in r²SCAN than its usual form), ferromagnetic fcc Ni, tetragonal In and N₂ molecules.", "The magnetic order is undecided, since the lowest states are too close to rank with confidence. DFT often gives a metal weak moments that the real one lacks, so this one's may not be real."]}, "run_times": {"relaxation_and_ground_state": ["The learned potential PET-OMat, first guess at the structure, which DFT may not use (8 atoms): 11 s on 4 vCPUs (AMD EPYC).", "r²SCAN single point, 6 runs: from 15 s (8 atoms, 128 k-points, spin-polarised) to 82 s (16 atoms, 288 k-points, spin-polarised, light settings) on 4 vCPUs (Intel Xeon), summing to 3.5 min.", "r²SCAN single point, 4 runs (spin-polarised): from 31 s (16 atoms, 512 k-points) to 4.3 min (32 atoms, 144 k-points, light settings) on 16 vCPUs (Intel Xeon), summing to 6.8 min.", "r²SCAN relaxation (8 atoms, 432 k-points, spin-polarised, 8 steps): 39 s on 16 vCPUs (Intel Xeon).", "r²SCAN single point with band energies (8 atoms, 1,024 k-points, bands at 174 k-points, spin-polarised): 30 s on 16 vCPUs (Intel Xeon).", "Together these used 2.4 vCPU-hours."]}}